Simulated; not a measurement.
{"formula": "BaAg2SiSeS3", "space_group": "P1", "property": "electronic permittivity and Born charges", "method": {"name": "HSE06 perturbation theory, with the ions held, on the structure from r²SCAN", "program": "dft", "known_error": "In our tests of HSE06 on 19 crystals without moments, the electronic permittivity was typically 2% from the measured one, and at worst 35% too low."}, "notes": ["The indices and the reflectance, at normal incidence, hold well below the gap and above the vibrations, and the polarisability is by Clausius and Mossotti's relation. A single permittivity is a mean over directions, and the single index and the reflectance follow from the mean electronic permittivity. The principal indices are listed lowest first, and the birefringence is their spread.", "Tensors have x along a and y in the plane of a and b, and a Born tensor is that of the atom at its site's listed position, with a row for each direction of the field. An element's sites are numbered in the structure's order.", "The structure's stability wasn't tested in HSE06.", "The remaining notes are on the crystal's structure and ground state.", "r²SCAN puts Cu's and Ag's filled d levels too high, so such a compound's gap is typically 0.6 to 1.1 eV too narrow, and can close."], "caution": "Some of these results are doubtful; see the notes after them.", "values": {"electronic_permittivity": 5.5, "refractive_index": 2.35, "principal_refractive_indices": [2.259, 2.36, 2.415], "birefringence": 0.156, "reflectance_below_the_gap": 0.162, "electronic_polarisability_Å3_per_formula_unit": 27.5, "electronic_permittivity_tensor": [[5.38, -0.28, 0.13], [-0.28, 5.4, -0.05], [0.13, -0.05, 5.72]], "born_charges_e": [{"site": "Ag1", "mean": 1.04, "tensor": [[0.95, -0.22, -0.08], [-0.27, 0.79, 0.08], [0.02, -0.03, 1.38]]}, {"site": "Ag2", "mean": 1.13, "tensor": [[1.09, -0.37, 0.05], [-0.33, 1.12, -0.06], [-0.05, 0.01, 1.17]]}, {"site": "Ba", "mean": 2.81, "tensor": [[2.82, 0.19, -0.22], [0.2, 2.91, 0.11], [-0.21, 0.11, 2.7]]}, {"site": "Si", "mean": 2.81, "tensor": [[2.79, 0.18, 0.19], [0.14, 2.85, -0.16], [0.2, -0.16, 2.78]]}, {"site": "Se", "mean": -1.8, "tensor": [[-1.36, -0.16, -0.19], [-0.09, -1.75, -0.15], [-0.08, -0.24, -2.29]]}, {"site": "S1", "mean": -2.02, "tensor": [[-2.66, 0.21, 0.16], [0.21, -1.76, 0.05], [-0.05, 0.13, -1.63]]}, {"site": "S2", "mean": -2.01, "tensor": [[-1.83, 0.37, -0.14], [0.37, -2.61, -0.22], [-0.16, -0.09, -1.58]]}, {"site": "S3", "mean": -1.96, "tensor": [[-1.8, -0.2, 0.23], [-0.25, -1.54, 0.33], [0.33, 0.26, -2.53]]}]}, "structure": {"cell": {"a": 6.281, "b": 6.321, "c": 6.324, "alpha": 112.42, "beta": 115.09, "gamma": 100.22}, "sites": [["Ag", "1a", 0, 0, 0], ["Ag", "1a", 0.4065, 0.3794, 0.0031], ["Ba", "1a", 0.1975, 0.6912, 0.4895], ["Si", "1a", 0.7175, 0.2086, 0.5144], ["Se", "1a", 0.3735, 0.8588, 0.1276], ["S", "1a", 0.0491, 0.1761, 0.514], ["S", "1a", 0.6756, 0.5319, 0.5027], ["S", "1a", 0.7337, 0.2253, 0.8648]], "relaxed_in": "r²SCAN", "starting_structure": "a calculated one from the Open Quantum Materials Database"}, "ground_state": {"method": "r²SCAN", "program": "dft", "energy_above_hull_meV_per_atom": 6, "magnetic_order": "none"}, "notes_on_the_results": {"notes": ["Where the gap without exact exchange is narrow or closed, as it is here, HSE06's electronic permittivity can be far off."]}, "run_times": {"this_property": ["HSE06 single point (8 atoms, 3×3×3 k-mesh): 18 s on 16 vCPUs (Intel Xeon).", "HSE06 DFPT permittivity and Born charges with their ground state (8 atoms, 3×3×3 k-mesh, further k-points of its own for the field's response): 77 s on 16 vCPUs (AMD EPYC).", "Together these used 25 vCPU-minutes."]}}